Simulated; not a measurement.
{"formula": "RbKS", "space_group": "Pnma", "property": "point defect", "of": {"defect": "Sr on K's site"}, "method": {"name": "r²SCAN+rVV10 supercell at one k-point, searched from several starting structures in PBEsol, corrected for its size, and set against HSE06's band edges", "program": "VASP 6.6.1, with our DFT code for the band edges and the permittivity, and pydefect 0.10.1 for the correction"}, "notes": ["Charges from +1 to −1 were calculated, in a supercell of 48 atoms whose images lie 12.4 Å apart. There, at one mean-value k-point, away from Γ, VASP relaxed ten defect structures with PBEsol, and then, with r²SCAN+rVV10, the best at each charge that the defect held. A relaxation stops, often at its first step in the second functional, once it is predicted to gain under 4 meV more in the first or 8 meV in the second, and that gain is counted. One that runs out of steps may have up to 50 meV left. The size correction (after Kumagai and Oba) uses a static permittivity of 7.3 to 8.0 by axis.", "The remaining notes are on the crystal's structure and ground state.", "The gap in r²SCAN+rVV10 is typically 20 to 30% too narrow, by our tests."], "caution": "Some of these results are doubtful; see the notes after them.", "values": {"host_band_gap_eV": 3.41, "stable_charges": [1, 0], "transition_levels": [{"charges": "+1/0", "above_valence_band_eV": 3.33, "below_conduction_band_eV": 0.08, "kind": "shallow donor"}], "formation_energy_with_fermi_level_at_valence_band_top_eV": {"+1": -2.13, "0": 1.2}, "formation_energy_with_fermi_level_in_mid_gap_eV": -0.43, "growth_for_these_energies": {"favours_the_defect": "most", "chemical_potentials_from_elements_at_0_K_eV": {"Sr": -1.17, "K": 0.0}, "in_equilibrium_with": ["elemental Rb", "solid SrS from the Materials Project"]}}, "structure": {"cell": {"a": 8.135, "b": 4.977, "c": 9.38}, "sites": [["Rb", "4c", 0.0209, 0.25, 0.1821], ["K", "4c", 0.1502, 0.25, 0.576], ["S", "4c", 0.2635, 0.25, 0.8923]], "relaxed_in": "r²SCAN+rVV10", "starting_structure": "a calculated one from the Materials Project"}, "ground_state": {"method": "r²SCAN+rVV10", "program": "our DFT code", "energy_above_hull_meV_per_atom": 0, "magnetic_order": "none"}, "notes_on_the_results": {"notes": ["Aligned by the mean electrostatic potential, HSE06's valence-band top lies 0.42 eV below r²SCAN+rVV10's, and its conduction-band bottom 0.11 eV above r²SCAN+rVV10's, whose gap is 2.88 eV with the supercell's settings. Unless it is said below, a deep level stays put while those edges move, so its depth changes by that edge's shift.", "The level (+1/0) is shallow: no deeper state of its electron was found by a search that began in PBEsol, and a hydrogen-like model with a calculated band mass of 0.32 free-electron masses binds it by roughly 0.075 eV.", "At a charge of +1, it has 4 S at 2.91 Å, 4 Rb at 3.75 to 3.93 Å and 2 K at 3.84 Å, where K had 4 S at 3.11 to 3.16 Å, 4 Rb at 3.64 to 3.79 Å and 2 K at 3.77 Å.", "At a charge of −1 the extra electrons spread widely from each of the search's usual starting structures that settled in PBEsol, whose conduction band lies too low. So four distorted starting structures were relaxed again at a k-point where that band lies 0.79 eV higher. None gave a settled structure with those electrons localised in the gap. A DX centre isn't ruled out.", "With the Fermi level less than 2.13 eV above the valence-band top its energy is below zero, so it would form until it had pushed the Fermi level back.", "Only the nearest neighbours are listed, so longer bonds may be left out. HSE06 often makes so wide a gap too narrow, by a few tenths of an eV or, in the widest, by over 2 eV, so levels may lie further from one edge or both than is given, and one just inside the true gap may be missed. The edges' error also passes into the formation energies of charged states, and of those with a shallow or localised carrier.", "The remaining notes are on the crystal's structure and ground state.", "Learned potentials relaxed some other structures of this formula and put them higher, and DFT didn't calculate them, so one may still be lower."], "on_the_method": {"known_error": "Twenty donors' levels were 0.15 eV from measured ones on average, but the seven deeper than 0.1 eV were 0.4 off and the worst 1.4; formation energies were 0.5 eV off for Schottky and Frenkel pairs, nearly all in halides, and a like calculation of neutral oxygen vacancies was 0.8 eV off."}}, "run_times": {"this_property": ["Our DFT code, r²SCAN single point, 2 runs (12 atoms): 12 s (24 k-points) and 26 s (108 k-points) on 4 vCPUs (AMD EPYC).", "Our DFT code, r²SCAN single point with band energies (12 atoms, 24 k-points, bands at 54 k-points): 8 s on 16 vCPUs (AMD EPYC).", "Our DFT code, r²SCAN single point with band energies (12 atoms, 24 k-points, bands at 4 k-points): 13 s on 4 vCPUs (AMD EPYC).", "Our DFT code, HSE06 single point (12 atoms, 45 k-points): 69 s on 16 vCPUs (AMD EPYC).", "Our DFT code, r²SCAN single point with band energies (12 atoms, 54 k-points, bands at 4 k-points): 10 s on 4 vCPUs (AMD EPYC).", "Our DFT code, r²SCAN DFPT Γ-point phonons, permittivity and Born charges with their ground state (12 atoms, 54 k-points, further k-points of its own for the field's response): 37 s on 16 vCPUs (AMD EPYC).", "pydefect, finite-size charge corrections, 9 runs: 2 to 3 s each on 4 vCPUs (AMD EPYC), summing to 22 s.", "Its runs, timed or not, include those on the perfect crystal, and any on an element, but not those behind its hull of competing phases."]}}